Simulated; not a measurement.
{"material": "amorphous SiO₂/largely crystalline HfO₂ with an oxide layer of 50% Be and 50% Nb", "family": "dipole layers between amorphous silica and largely crystalline hafnia", "design": {"dopant": "Nb", "codopant": "Be", "share": 50}, "added_cations_1e14_per_cm2": {"Be": 3.63, "Nb": 3.63}, "method": "Learned potentials made this structure. NEP89 quenched the two films, and PET-MAD relaxed them, and then, with every mass set to 25 u, melted the middle of the stack at 5000 K, held it at 3200 K for 4.5 ps, cooled it to 1400 K in 9 ps and then to 100 K, and relaxed it. r²SCAN at 500 eV (PAW, Γ point, dipole correction) then relaxed it for up to 12 steps, towards 0.12 eV/Å. Atoms tagged 0 stayed where the potentials put them, and those tagged 2 moved as one body. The undoped stacks' and crystalline oxides' values were calculated beforehand in the DFT code, with the same PAW files. A threshold shift is the vacuum step of a blank, which is the same stack with a layer of HfO₂, less this stack's.", "check_against_measurements": "This method missed its check: for six elements, differences between mean shifts were 0.32 V off, where 0.25 was allowed and predicting no change gives 0.44. That supports a large change's direction, and not its size. The other quantities are unchecked. No measured shift was compared for Be. No measured shift was compared for Nb.", "limits": "There is no silicon channel, gate metal or fixed charge, and the layer was put at the interface by hand. The potentials have no explicit long-range electrostatics. PET-MAD's energies favour large dipoles more than r²SCAN's do, so it probably exaggerates differences between layers. The slab's free faces can set its gap. The melt's height is fixed by an assumed volume for each oxide, which the added thickness mostly repeats.", "note": "This is one small glass. Its step scatters from glass to glass by 0.6 to 1.2 V, depending on the layer, so only the mean of many is a prediction. A state's shares are as the DFT code divides it among the atoms, and another division would give other shares.", "zero_of_the_shifts": "The blank only adds HfO₂ to HfO₂, which should shift nothing, yet its vacuum step lies 0.26 ± 0.05 V from that of the stack with no layer, for an unknown cause. So the zero of these shifts is unsure by about that much, and those from the blank were mostly more negative than the measured ones. This layer's mean shift is negative from the blank and positive from the stack with no layer, so the calculation doesn't show which way it moves a threshold.", "threshold_shift_of_all_cells_V": {"mean": -0.103, "standard_error": 0.074, "cells": 126, "mean_from_the_stack_with_no_layer": 0.166}, "r2SCAN": {"vacuum_step_hafnia_less_silica_eV": -0.37, "slab_gap_eV": 2.528, "highest_filled_state_shares": {"O": 0.94, "Si": 0.0, "Hf": 0.04, "Nb": 0.0, "Be": 0.01}, "lowest_empty_state_shares": {"O": 0.35, "Si": 0.01, "Hf": 0.04, "Nb": 0.6, "Be": 0.0}, "threshold_shift_V": -1.174, "largest_force_left_eV_per_angstrom": 0.099, "dopants": {"Be": {"effective_coordination_number": 2.95, "oxygen_bond_angstrom": 1.568, "share_of_its_oxygens_on_Si": 0.33, "share_of_its_oxygens_on_Hf": 0.58}, "Nb": {"effective_coordination_number": 4.49, "oxygen_bond_angstrom": 1.907, "share_of_its_oxygens_on_Si": 0.19, "share_of_its_oxygens_on_Hf": 0.69}}, "Si_O_Si_bridges": 43, "oxygens_on_one_Si": 9, "O_O_bonds": 0}, "structure_from_the_learned_potentials": {"cell_angstrom": [10.5, 10.5, 29.0], "elements": "O Si Si Si O O O Si O O O O O O O Si O O Si Si O O Si O O Si O O Si O Si O Si O Si O O O Si O O O O O Si Si O O O Si O O O O Si O O Si O O O O O Si O Si O Si Si Si O O O O O Hf O Hf O O Hf Hf Hf Hf Hf O O O Hf O O O O Hf O Hf O O O O O O O O O O O O O Hf O Hf Hf O Hf Hf O O O O Hf Hf O O O Hf O O Hf O Hf Hf Hf O O O Hf O O O O Hf O O Nb O Nb O O O O O O O O Nb Be O O O O Nb Be O Be Be", "tags": "1110101001101010110001001000111010000111111011110110101010000101001110101111211111112121212222212212122212221221222111112111222111222211221221211111111111111111111111", "positions_angstrom": [[6.937, 6.182, 13.304], [6.136, 10.209, 10.031], [3.175, 8.958, 10.692], [6.634, 8.382, 7.612], [2.627, 4.105, 15.186], [3.826, 2.789, 8.927], [6.35, 1.353, 9.799], [9.465, 2.589, 8.38], [0.504, 2.255, 7.916], [0.479, 6.253, 10.847], [3.679, 7.509, 11.106], [0.215, 10.23, 7.874], [5.902, 8.552, 12.685], [9.564, 5.928, 6.193], [4.518, 9.822, 10.18], [0.152, 10.073, 6.238], [0.957, 1.685, 12.528], [6.772, 4.179, 11.514], [8.408, 1.641, 5.944], [4.251, 2.934, 7.388], [5.741, 6.997, 7.614], [5.236, 0.526, 12.584], [5.97, 5.375, 7.535], [7.142, 5.053, 6.472], [6.413, 6.679, 10.854], [5.689, 0.572, 6.206], [8.088, 7.968, 7.069], [10.138, 7.206, 8.503], [0.934, 0.39, 11.644], [2.638, 10.252, 11.835], [6.021, 5.142, 10.497], [8.391, 1.663, 7.578], [3.29, 3.468, 10.318], [6.766, 9.087, 9.055], [2.854, 0.858, 6.251], [1.548, 0.157, 5.579], [4.211, 0.313, 5.536], [1.107, 0.812, 10.094], [0.997, 7.116, 9.528], [7.842, 3.917, 14.005], [4.286, 4.901, 10.522], [7.493, 10.297, 11.045], [1.734, 3.94, 10.492], [4.683, 4.481, 7.088], [9.071, 9.25, 13.118], [6.122, 9.954, 13.486], [10.093, 7.901, 17.86], [9.048, 2.061, 9.878], [3.076, 2.492, 6.326], [8.097, 3.715, 12.392], [2.346, 6.35, 9.074], [6.43, 4.784, 8.971], [8.447, 7.998, 12.265], [9.149, 4.119, 7.984], [6.943, 7.382, 12.245], [2.651, 0.53, 7.861], [1.676, 8.646, 10.0], [9.586, 7.378, 6.97], [9.504, 0.503, 5.545], [8.792, 3.213, 5.545], [6.974, 1.133, 5.355], [3.669, 2.342, 11.433], [6.045, 9.573, 6.7], [3.722, 1.083, 12.441], [5.433, 1.809, 7.242], [8.686, 4.574, 6.49], [10.21, 9.936, 12.097], [7.774, 1.4, 10.691], [0.575, 4.748, 11.505], [1.196, 0.878, 8.495], [7.963, 2.106, 12.133], [10.424, 8.464, 6.073], [8.452, 5.075, 19.757], [2.236, 9.664, 15.235], [4.803, 5.23, 19.96], [8.436, 6.515, 18.326], [10.203, 1.25, 21.83], [3.233, 4.014, 19.625], [7.744, 1.99, 16.054], [5.071, 10.396, 19.787], [1.256, 2.881, 14.118], [10.181, 3.949, 19.532], [10.314, 9.243, 19.392], [6.783, 9.38, 19.558], [6.703, 5.029, 23.218], [1.414, 2.561, 19.983], [4.954, 8.981, 23.583], [6.553, 0.164, 17.436], [4.955, 7.613, 22.113], [6.641, 2.777, 18.02], [3.199, 3.779, 21.633], [6.703, 6.497, 21.824], [10.206, 3.778, 21.636], [10.203, 5.028, 23.221], [3.201, 1.25, 21.827], [8.308, 1.587, 18.086], [4.95, 3.732, 23.583], [1.456, 8.978, 23.584], [5.347, 10.012, 14.943], [10.202, 6.498, 21.828], [1.773, 1.712, 16.02], [1.455, 3.731, 23.595], [1.452, 0.92, 23.645], [8.453, 0.924, 23.644], [2.969, 2.869, 17.957], [8.449, 6.176, 23.642], [6.71, 3.776, 21.635], [4.954, 0.922, 23.637], [4.901, 2.762, 20.069], [4.954, 2.363, 22.112], [6.71, 9.026, 21.63], [1.446, 1.413, 18.257], [1.452, 7.612, 22.11], [1.452, 6.174, 23.642], [8.454, 7.615, 22.11], [0.543, 8.857, 16.071], [6.167, 7.415, 15.503], [6.492, 5.83, 18.411], [7.744, 10.11, 13.681], [3.225, 5.33, 17.748], [10.203, 10.275, 23.216], [3.471, 9.408, 19.422], [10.017, 2.758, 14.788], [4.716, 2.091, 16.14], [3.205, 6.498, 21.828], [6.705, 10.278, 23.214], [10.205, 9.027, 21.629], [0.178, 10.328, 17.515], [6.538, 4.033, 19.585], [8.5, 7.894, 19.98], [1.452, 2.365, 22.119], [8.455, 2.367, 22.117], [3.202, 10.274, 23.214], [8.458, 3.732, 23.594], [8.394, 2.59, 19.932], [1.471, 5.071, 19.757], [3.202, 5.027, 23.219], [6.707, 1.249, 21.825], [3.113, 0.203, 17.673], [4.955, 6.175, 23.645], [8.456, 8.981, 23.586], [1.366, 6.444, 18.182], [3.202, 9.026, 21.628], [8.268, 5.903, 16.265], [3.233, 0.624, 15.799], [9.862, 8.818, 14.463], [5.897, 8.978, 16.616], [5.456, 4.679, 15.835], [3.16, 1.49, 13.876], [1.558, 10.398, 19.669], [4.4, 8.619, 17.539], [8.551, 10.433, 19.322], [10.202, 5.353, 18.002], [9.478, 4.277, 11.683], [1.636, 7.308, 16.415], [3.797, 3.938, 16.497], [6.231, 1.924, 16.673], [10.147, 2.474, 18.035], [5.056, 7.845, 19.902], [1.562, 7.854, 19.68], [7.181, 8.253, 17.844], [6.884, 5.688, 15.144], [5.347, 6.454, 19.254], [1.217, 4.528, 12.948], [3.38, 6.326, 10.195], [8.528, 2.784, 15.008]]}, "structure_after_r2SCAN": {"cell_angstrom": [10.5, 10.5, 29.0], "elements": "O Si Si Si O O O Si O O O O O O O Si O O Si Si O O Si O O Si O O Si O Si O Si O Si O O O Si O O O O O Si Si O O O Si O O O O Si O O Si O O O O O Si O Si O Si Si Si O O O O O Hf O Hf O O Hf Hf Hf Hf Hf O O O Hf O O O O Hf O Hf O O O O O O O O O O O O O Hf O Hf Hf O Hf Hf O O O O Hf Hf O O O Hf O O Hf O Hf Hf Hf O O O Hf O O O O Hf O O Nb O Nb O O O O O O O O Nb Be O O O O Nb Be O Be Be", "tags": "1110101001101010110001001000111010000111111011110110101010000101001110101111211111112121212222212212122212221221222111112111222111222211221221211111111111111111111111", "positions_angstrom": [[7.221, 6.115, 13.186], [6.171, 10.23, 10.025], [3.218, 8.971, 10.63], [6.634, 8.382, 7.612], [3.041, 4.13, 15.01], [3.826, 2.789, 8.927], [6.385, 1.374, 9.807], [9.465, 2.589, 8.38], [0.504, 2.255, 7.916], [0.552, 6.269, 10.83], [3.723, 7.528, 11.056], [0.215, 10.23, 7.874], [6.056, 8.49, 12.638], [9.564, 5.928, 6.193], [4.546, 9.843, 10.106], [0.152, 10.073, 6.238], [1.141, 1.718, 12.543], [6.87, 4.156, 11.479], [8.408, 1.641, 5.944], [4.251, 2.934, 7.388], [5.741, 6.997, 7.614], [5.377, 0.434, 12.438], [5.97, 5.375, 7.535], [7.142, 5.053, 6.472], [6.517, 6.671, 10.816], [5.689, 0.572, 6.206], [8.088, 7.968, 7.069], [10.138, 7.206, 8.503], [1.043, 0.442, 11.647], [2.732, 10.263, 11.777], [6.085, 5.141, 10.505], [8.391, 1.663, 7.578], [3.359, 3.485, 10.318], [6.766, 9.087, 9.055], [2.854, 0.858, 6.251], [1.548, 0.157, 5.579], [4.211, 0.313, 5.536], [1.157, 0.851, 10.089], [1.034, 7.123, 9.499], [8.085, 3.902, 13.972], [4.345, 4.916, 10.527], [7.563, 10.294, 10.998], [1.811, 3.952, 10.483], [4.683, 4.481, 7.088], [9.228, 9.239, 13.083], [6.269, 9.909, 13.4], [10.515, 7.858, 17.708], [9.078, 2.064, 9.87], [3.076, 2.492, 6.326], [8.216, 3.715, 12.351], [2.382, 6.356, 9.037], [6.43, 4.784, 8.971], [8.614, 8.015, 12.181], [9.149, 4.119, 7.984], [7.126, 7.356, 12.186], [2.651, 0.53, 7.861], [1.723, 8.662, 9.936], [9.586, 7.378, 6.97], [9.504, 0.503, 5.545], [8.792, 3.213, 5.545], [6.974, 1.133, 5.355], [3.799, 2.343, 11.382], [6.045, 9.573, 6.7], [3.88, 1.056, 12.342], [5.433, 1.809, 7.242], [8.686, 4.574, 6.49], [10.317, 9.993, 12.069], [7.817, 1.4, 10.689], [0.677, 4.768, 11.499], [1.196, 0.878, 8.495], [8.042, 2.1, 12.126], [10.424, 8.464, 6.073], [8.938, 5.02, 19.612], [2.514, 9.688, 15.067], [5.262, 5.182, 19.788], [8.899, 6.463, 18.188], [10.689, 1.173, 21.676], [3.703, 3.962, 19.48], [8.137, 1.893, 15.912], [5.511, 10.321, 19.649], [1.558, 2.938, 14.109], [10.66, 3.907, 19.377], [10.767, 9.187, 19.245], [7.226, 9.321, 19.436], [7.189, 4.952, 23.064], [1.883, 2.509, 19.833], [5.44, 8.904, 23.429], [6.928, 0.112, 17.284], [5.44, 7.536, 21.959], [7.092, 2.74, 17.864], [3.684, 3.701, 21.479], [7.188, 6.42, 21.67], [10.692, 3.701, 21.482], [10.688, 4.95, 23.067], [3.686, 1.172, 21.673], [8.767, 1.541, 17.936], [5.436, 3.654, 23.429], [1.941, 8.9, 23.43], [5.504, 10.003, 14.852], [10.688, 6.42, 21.674], [2.186, 1.737, 15.927], [1.941, 3.654, 23.441], [1.938, 0.843, 23.491], [8.938, 0.847, 23.49], [3.435, 2.807, 17.826], [8.935, 6.098, 23.488], [7.196, 3.699, 21.481], [5.44, 0.845, 23.483], [5.38, 2.704, 19.91], [5.439, 2.286, 21.958], [7.196, 8.949, 21.476], [1.898, 1.37, 18.116], [1.938, 7.535, 21.956], [1.937, 6.097, 23.488], [8.939, 7.537, 21.956], [0.88, 8.795, 15.926], [6.656, 7.484, 15.318], [6.976, 5.778, 18.269], [7.884, 10.078, 13.621], [3.653, 5.276, 17.582], [10.689, 10.197, 23.062], [3.907, 9.336, 19.296], [10.344, 2.892, 14.817], [5.138, 2.082, 15.969], [3.69, 6.421, 21.674], [7.191, 10.2, 23.06], [10.691, 8.95, 21.475], [0.633, 10.272, 17.366], [7.005, 3.973, 19.44], [8.983, 7.84, 19.827], [1.938, 2.288, 21.965], [8.941, 2.29, 21.963], [3.688, 10.197, 23.06], [8.944, 3.655, 23.44], [8.85, 2.529, 19.771], [1.936, 5.031, 19.605], [3.688, 4.949, 23.065], [7.192, 1.171, 21.671], [3.564, 0.132, 17.5], [5.44, 6.097, 23.491], [8.942, 8.904, 23.432], [1.844, 6.383, 17.994], [3.688, 8.949, 21.474], [8.706, 5.88, 16.112], [3.608, 0.561, 15.655], [10.06, 8.806, 14.396], [6.287, 8.947, 16.516], [5.846, 4.71, 15.759], [3.427, 1.503, 13.788], [2.013, 10.348, 19.525], [4.809, 8.499, 17.437], [8.997, 10.371, 19.136], [10.672, 5.3, 17.835], [9.594, 4.258, 11.634], [2.029, 7.279, 16.222], [4.2, 3.868, 16.33], [6.64, 1.88, 16.548], [10.604, 2.419, 17.891], [5.554, 7.775, 19.768], [2.051, 7.809, 19.476], [7.593, 8.21, 17.71], [7.267, 5.695, 15.062], [5.821, 6.399, 19.093], [1.359, 4.586, 12.922], [3.418, 6.338, 10.164], [8.854, 2.807, 14.942]]}, "run_times": ["melt and quench of 2 cells with the learned potential PET-MAD, 64 runs (166 atoms): 3,505 to 8,430 s each on 4 vCPUs (AMD EPYC).", "r²SCAN relaxation, 128 runs (166 atoms): 115 to 928 s each on 16 vCPUs (AMD EPYC, Intel Xeon).", "HSE06 single point, 4 runs (166 atoms): 408 to 660 s each on 16 vCPUs (AMD EPYC, Intel Xeon)."]}